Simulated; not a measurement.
{"formula": "FeCu5Al2", "space_group": "P4/mmm", "property": "magnetic ground state among collinear orders", "method": {"name": "r²SCAN", "program": "dft", "known_error": "On metals of V to Ni other than oxides and halides in our tests, it told rightly whether a magnet has a net moment or is an antiferromagnet in 82 of 96, made strong magnets' net moments 14% too large on average, and gave moments to 13 of 22 that have no magnetic order. Its competing phases and elements may have used any of our builds. Put on one zero, their energies agreed within 0.13 meV per atom in nine of ten, but about one magnetic run in fifty ended in another state."}, "notes": ["The moments are spins alone, and a site's is that within a sphere whose radius is about 0.4 of its atom's shortest bond.", "A label such as Al2 counts that element's sites, in the structure's order.", "Moments that are too large can reverse the polarisation's sign, as they do in iron.", "r²SCAN puts the magnetic metals Cr, Fe and Co too low in energy beside many of their compounds, so one that has been made can seem unstable, most of all where that element is among its competing phases.", "In our tests r²SCAN made most magnetic metals' net moments too large, a few by over half. A weak moment can be several times too large, and even a large one may not be real."], "caution": "Some of these results are doubtful; see the notes after them.", "structure": {"cell": {"a": 3.713, "c": 7.066}, "sites": [["Fe", "1a", 0, 0, 0], ["Cu", "1d", 0.5, 0.5, 0.5], ["Cu", "4i", 0, 0.5, 0.2518], ["Al", "1b", 0, 0, 0.5], ["Al", "1c", 0.5, 0.5, 0]], "relaxed_in": "r²SCAN", "starting_structure": "a calculated one from the Open Quantum Materials Database"}, "values": {"magnetic_order": "ferromagnetic", "kind_of_order_is_decided_in_this_method": true, "net_moment_μB_per_formula_unit": 2.56, "magnetisation_T": 0.31, "site_moments_μB": {"Fe": 2.67, "Al2": -0.06}, "spin_polarisation_at_fermi_level_percent": -15, "list_of_orders": [{"order": "parallel spins", "energy_meV_per_magnetic_atom": 0}, {"order": "spins opposed in none of the Fe–Fe pairs at 3.71 Å and half at 7.07 Å", "energy_meV_per_magnetic_atom": 15.4}, {"order": "spins opposed in none of the Fe–Fe pairs at 3.71 Å and all at 7.07 Å", "energy_meV_per_magnetic_atom": 45}, {"order": "spins opposed in all of the Fe–Fe pairs at 3.71 Å and all at 7.07 Å", "energy_meV_per_magnetic_atom": 46}]}, "ground_state": {"method": "r²SCAN", "program": "dft", "energy_above_hull_meV_per_atom": 63}, "notes_on_the_results": {"notes": ["By their coarse meshes of k-points, the list's energies can be several meV off.", "The polarisation is averaged over about 0.1 eV, and is negative since it favours the minority spin.", "The crystal's relaxation moved far from the starting structure.", "This is the lowest state found from eight collinear starts. The list's distances and energies, per Fe, are from rougher runs with fewer k-points, on the structure relaxed from parallel spins. With the two compared states relaxed and with the full k-points, the best other state of short period (spins opposed in all of the pairs at 3.71 Å and all at 7.07 Å) lies 60 meV per Fe higher. An order that turns over less often, as with two layers up and two down, or unevenly, as with one spin in four, lies closer to parallel spins, at +36 meV per Fe with the full k-points, but isn't counted as the best other state. The list leaves out further states, from +76 up."]}}